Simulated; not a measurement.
{"step": "Al(C2H5)2I* → Al(C2H5)I* + C2H5*", "face": "θ-CuAl₂(001)", "about": "Part of a network of reactions for the thermal atomic layer deposition of CuAl2 on itself. The slab was cut from the crystal at rev-vdW-DF2's lattice (a = 6.044, c = 4.870 Å), and is 7.1 Å thick, with its lowest 55% of atoms held and Al outermost. In rev-vdW-DF2 it had the lowest surface energy of 29 endings of 9 low-index faces that aren't polar, each in its smallest cell, at chemical potentials midway between those of the film's equilibria with its two neighbouring solids. In rev-vdW-DF2's tests of this slab with Cl, CO and an adatom, a finer k-mesh than the energies' moved an energy of adsorption by up to 0.07 eV (5.8%), a wider cell (where the site was the same) by 0.02 eV (1.8%), and more held layers by 0.10 eV (8.0%), where the percentages are of those energies' mean size. The film is taken to be this form of the crystal, though it may grow in another, or be amorphous.", "method": "Plane-wave PAW DFT in our DFT code. rev-vdW-DF2 made the structures and vibrations, from starts that learned potentials proposed, and r²SCAN+rVV10, optB88-vdW and RPBE are single points on those structures. optB88-vdW is close kin to rev-vdW-DF2, so their agreement shows little, and RPBE has no dispersion, so it binds large fragments too weakly. A star marks what is adsorbed. Each fragment is alone in its cell on a clean face, where a film that grows is crowded and rough. Energies are electronic, with no zero-point energy unless they say so. The slab is Al64Cu24, with its lowest 48 atoms held, in a cell of 1.46 nm² by 27.5 Å, with a dipole correction. Its k-mesh is 3×3 for structures and 3×3 for energies, which are extrapolated from a Gaussian smearing of 0.2 eV. Each energy had a search for lower electronic states. rev-vdW-DF2's also tested for a magnet, and the other methods have spin only where it found one. Wavenumbers are with the slab held still, so by the reduced mass the stretch of a bond to one of its atoms is too low, by up to about half where that atom is much the lighter. Reactants and products are each at their lowest found, and apart, from runs that aren't among those timed here. Free molecules and solids were relaxed in rev-vdW-DF2 too, in cells and meshes of their own, and each method has one cutoff for them and the slab. Atoms count as bonded within 1.22 times the sum of their covalent radii plus 0.1 Å, and hollows of different stacking aren't told apart.", "search": "The learned potential PET-MAD began 18 scans and 40 guesses with the bonds half made, and refined the lowest, which it also tried at 24 other places. Another learned potential climbed from 32 copies of the lowest tops. DFT tried 2 of the lowest paths, and a lower one may exist. Moves between sites and conformers are taken to be faster than the step. One calculator jumped between all these structures, which is the likely cause of any warning on its trajectory's energy.", "known_errors": ["Against 15 barriers of small molecules on Ru, Rh, Ir and NiAl, derived from measurements (three are those of functionals that match molecular beams, one of them RPBE), the mean absolute error was 0.41 eV (46% of the mean size) in rev-vdW-DF2, 0.50 (55%) in r²SCAN+rVV10, 0.35 (39%) in optB88-vdW and 0.16 (18%) in RPBE. On average rev-vdW-DF2 put the 7 from the gas 0.56 eV (77%) too low, the 5 splittings on the surface 0.29 eV (31%) too low and the 3 recombinations 0.28 eV (22%) too high. In rev-vdW-DF2, 29 differences between them of over 0.2 eV (0.87 on average) were 58% off, and 86% had the right sign. So rev-vdW-DF2 missed our pass mark (0.2 eV and 25%, with differences under 50% off and 85% right in sign). RPBE met it. Trends between faces are barely tested. No measured case had a halogen, a precursor or a large ligand, or was on Mo or a silicide.", "In all 26 whole reactions that were checked against tabulated enthalpies (of metal halides, carbonyls and RuO₄), all four methods put the way from the gaseous precursor to the film too far uphill, by a mean 1.6 to 1.9 eV a molecule (47% to 57% of the mean size). Their spread doesn't show this error, and how it's shared among the steps is unknown.", "A random 162 steps were searched again on PET-MAD alone, about three times as hard and from another seed. In rev-vdW-DF2 its top was over 0.1 eV lower (about 14% of a typical barrier) in 24, and that much higher in 11. Only 10 of the lower ones were converged saddles that lead to the products, and those were at most 0.5 eV lower.", "As a test of the program alone, VASP made r²SCAN+rVV10 single points on the same structures for 1099 steps of smaller fragments without spin. Its barriers differed from our DFT code's by a mean 0.004 eV (0.6% of their mean size), and by at most 0.03."], "outcome": "The top is a saddle that was converged on DFT's forces, with a negative curvature along its mode. DFT relaxations from its two sides gave the structures before and after it. Those could stop at 0.05 eV/Å, so either may be a shelf and no true minimum.", "top_above_the_reactants_eV": {"rev-vdW-DF2": 0.28, "r²SCAN+rVV10": 0.25, "optB88-vdW": 0.35, "RPBE": 0.45, "range": "0.20 eV, 60% of their mean size (0.10 eV without RPBE)"}, "top_above_the_free_molecule_eV": {"rev-vdW-DF2": -1.28, "r²SCAN+rVV10": -1.4, "optB88-vdW": -1.29, "RPBE": -0.1, "range": "1.30 eV, 128% of their mean size (0.12 eV without RPBE)", "signs": "agree"}, "reaction_energy_eV": {"rev-vdW-DF2": -0.16, "r²SCAN+rVV10": -0.07, "optB88-vdW": -0.22, "RPBE": -0.28, "range": "0.21 eV, 115% of their mean size (0.15 eV without RPBE)", "signs": "agree"}, "rates": {"about": "By transition-state theory, at kT/h over the highest in free energy of the top and the two sides, with no tunnelling, diffusion or count of equivalent paths. Where two fragments meet, a constant is per site, and is to be multiplied by both coverages. The adsorbate's atoms vibrate harmonically on a rigid slab, with imaginary modes and those under 50 cm⁻¹ raised to that, which understates the entropy of what is loosely bound.", "°C": [200, 300, 400], "forward": {"rev-vdW-DF2_zero_point_change_to_the_top_eV": -0.01, "rev-vdW-DF2_prefactor_over_the_top_at_300_°C_per_s": "5.9e+11", "log10_rate_constant_per_s": {"rev-vdW-DF2": [8.8, 9.4, 9.7], "r²SCAN+rVV10": [9.2, 9.7, 10.0], "optB88-vdW": [8.1, 8.8, 9.2], "RPBE": [7.0, 7.9, 8.4], "range": [2.2, 1.8, 1.6], "range_without_RPBE": [1.1, 0.9, 0.8]}}, "backward": {"rev-vdW-DF2_zero_point_change_to_the_top_eV": -0.01, "rev-vdW-DF2_prefactor_over_the_top_at_300_°C_per_s": "6.8e+11", "log10_rate_constant_per_s": {"rev-vdW-DF2": [7.2, 8.0, 8.6], "r²SCAN+rVV10": [8.5, 9.1, 9.5], "optB88-vdW": [5.8, 6.9, 7.6], "RPBE": [4.1, 5.4, 6.4], "range": [4.4, 3.7, 3.1], "range_without_RPBE": [2.7, 2.2, 1.9]}}, "from_the_gas": {"about": "Of an ideal gas that is trapped at every collision, and then either leaves or takes this step, on 15 sites a nm².", "collisions_per_site_and_s_at_10_Pa": [5500.0, 5000.0, 4600.0], "log10_chance_per_collision": {"rev-vdW-DF2": [0.0, 0.0, 0.0], "r²SCAN+rVV10": [0.0, 0.0, 0.0], "optB88-vdW": [0.0, 0.0, 0.0], "RPBE": [-5.0, -5.1, -5.1], "range": [5.0, 5.1, 5.1], "range_without_RPBE": [0.0, 0.0, 0.0]}}}, "in_rev-vdW-DF2": {"apart": {"Al(C2H5)2I*": "Al to 2 Al; I to 1 Al", "Al(C2H5)I*": "Al to 2 Al; I to 1 Al", "C2H5*": "C to 1 Al"}, "along_the_path": {"before": {"eV_against_the_top_on_the_structures_mesh": -0.04, "parting_Al1–C9_Å": 2.19, "bonded": "Al to 4 Al and 1 Cu; C to 1 Al; I to 1 Al"}, "top": {"eV_against_the_top_on_the_structures_mesh": 0.0, "parting_Al1–C9_Å": 2.63, "bonded": "Al to 4 Al and 1 Cu; C to 1 Al; I to 1 Al"}, "after": {"eV_against_the_top_on_the_structures_mesh": -0.11, "parting_Al1–C9_Å": 3.51, "bonded": "Al to 4 Al and 1 Cu; C to 1 Al; I to 1 Al"}}, "at_the_top": {"bonds_to_the_slab_Å": {"Al1–Cu(s)": [2.48], "Al1–Al(s)": [2.79, 2.87, 2.92, 2.95], "C9–Al(s)": [2.09], "I16–Al(s)": [2.87]}, "own_bonds_Å": {"Al1–C2": 2.0, "C2–C5": 1.53, "C9–C12": 1.53, "Al1–I16": 2.8}, "bader_charge_e": -0.55, "bader_charges_e": {"Al1": 1.61, "C2": -0.64, "C5": 0.03, "C9": -0.72, "C12": 0.03, "I16": -0.71}, "work_function_eV": {"clean": 4.06, "with_it": 4.08}, "d_band_centre_of_the_bonded_atoms_when_clean_eV": -3.8, "largest_move_of_a_slab_atom_Å": 0.46, "wavenumbers_cm-1": "81i 36 43 62 72 76 91 115 128 136 174 194 207 227 241 268 390 521 563 602 871 894 932 936 976 982 1152 1154 1195 1205 1354 1357 1381 1385 1429 1433 1439 1445 2897 2904 2910 2913 2918 2948 2961 2968 2982 2986", "structure_Å": "Al1 0.00 0.00 1.70; C2 0.20 1.25 3.24; H3 1.04 1.94 3.06; H4 0.48 0.62 4.10; C5 -1.07 2.04 3.56; H6 -1.93 1.38 3.75; H7 -0.94 2.68 4.46; H8 -1.36 2.71 2.73; C9 2.06 -1.44 2.46; H10 2.29 -2.52 2.44; H11 1.14 -1.42 3.08; C12 3.17 -0.67 3.19; H13 3.01 0.42 3.15; H14 4.16 -0.87 2.73; H15 3.23 -0.96 4.25; I16 -1.68 -1.91 2.86; Cu(s) 0.12 -0.10 -0.78; Al(s) 1.14 2.10 -0.03; Al(s) 2.17 -1.18 0.39; Al(s) -2.14 0.91 0.01; Al(s) -0.89 -2.31 0.13"}}, "notes": ["No barrier was sought between the gas and its adsorbed state."], "run_times": ["a search for a fragment's poses with the learned potential PET-MAD (104 atoms): 947 s on 16 vCPUs (AMD EPYC).", "a search for a step's saddles with the learned potential PET-MAD (104 atoms): 1,636 s on 16 vCPUs (AMD EPYC).", "rev-vdW-DF2 search for a saddle and its ends in our DFT code, with the learned potential PET-MAD choosing the steps (104 atoms): 1,040 s on 16 vCPUs (AMD EPYC).", "rev-vdW-DF2 relaxation of a slab in our DFT code (88 atoms): 45 s on 16 vCPUs (AMD EPYC).", "rev-vdW-DF2 single point on a slab in our DFT code, with a search for lower electronic states, 3 runs (88 to 104 atoms): 40 to 265 s each on 16 vCPUs (AMD EPYC).", "r²SCAN+rVV10 single point on a slab in our DFT code, with a search for lower electronic states, 2 runs (88 to 104 atoms): 124 to 195 s each on 16 vCPUs (AMD EPYC).", "optB88-vdW single point on a slab in our DFT code, with a search for lower electronic states, 2 runs (88 to 104 atoms): 41 to 56 s each on 16 vCPUs (AMD EPYC).", "RPBE single point on a slab in our DFT code, with a search for lower electronic states, 2 runs (88 to 104 atoms): 32 to 76 s each on 16 vCPUs (AMD EPYC).", "searches for saddles and their ends with a learned potential, and not DFT (104 atoms): 34 s on one shared H100.", "rev-vdW-DF2 force constants of an adsorbate by finite differences in our DFT code, 3 runs (104 atoms): 802 to 1,244 s each on 16 vCPUs (AMD EPYC)."]}